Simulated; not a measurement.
{"formula": "Nb5Mo4Rh", "space_group": "P4/mmm", "property": "Bader charges", "method": {"name": "r²SCAN, with Bader's analysis of the density", "program": "our DFT code", "known_error": "In our tests on over 100 crystals, our DFT code's and VASP's mean charges of an element differed by 0.01 e in the median, and by about 0.3 e at most, in perchlorates, where our DFT code's match a calculation with all the electrons."}, "notes": ["Sites are numbered by element in the order of the structure's list, and are given only where an element's atoms differ by 0.05 e or more.", "A Bader charge is not an oxidation state: in a salt it's usually smaller, and in an alloy it also counts how the atoms share the space.", "Our own script averages the atoms' charges, and gives any maximum of the density on a bond between two like atoms of a non-metal or metalloid to those atoms.", "Electrons between the atoms, as in an electride, count as an atom's unless the density has a maximum there."], "structure": {"cell": {"a": 3.219, "c": 15.997}, "sites": [["Nb", "1a", 0, 0, 0], ["Nb", "2g", 0, 0, 0.2017], ["Nb", "2g", 0, 0, 0.399], ["Mo", "2h", 0.5, 0.5, 0.1003], ["Mo", "2h", 0.5, 0.5, 0.3033], ["Rh", "1d", 0.5, 0.5, 0.5]], "relaxed_in": "r²SCAN", "starting_structure": "a calculated one from the Alexandria database"}, "values": {"mean_charges_e": {"Nb": 0.71, "Mo": -0.58, "Rh": -1.22}, "charges_of_unlike_sites_e": {"Nb1": 0.58, "Nb2": 0.61, "Nb3": 0.87}, "mean_basin_volumes_Å3": {"Nb": 14.8, "Mo": 18.2, "Rh": 19.3}}, "ground_state": {"method": "r²SCAN", "program": "our DFT code", "energy_above_hull_meV_per_atom": 28, "magnetic_order": "none"}, "run_times": {"this_property": ["Our DFT code, r²SCAN single point with Bader charges (10 atoms, 512 k-points): 46 s on 4 vCPUs (Intel Xeon)."]}}